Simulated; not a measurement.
{"formula": "Ca2Nb2O7", "space_group": "Fd-3m", "property": "core-level shift in X-ray photoemission", "of": {"line": "Ca 2p", "reference": "calcium, in space group 225"}, "method": {"name": "r²SCAN without spin–orbit coupling, with a core electron taken out of one atom in a supercell of 88 atoms, and the valence electrons relaxed (ΔSCF). Our own script subtracts the reference crystal's result", "program": "VASP 6.6.1, with our DFT code and pydefect 0.10.1 for a charged supercell's images", "known_error": "In our tests on 16 lines of oxides with a gap, 11 shifts were 0.4 to 1.5 eV above the measured ones, by 1.1 on average, and the others, which were Ti's and those of the narrow-gap Bi₂O₂Se, were up to 0.8 below them."}, "notes": ["The hole leaves the supercell charged. The screening part includes a correction of +0.38 eV for its periodic images, with the electrons' permittivity of 5.1 that our DFT code gives in r²SCAN.", "Counted from the valence band's top, as the known error's measurements of such crystals are too, a shift tells as much of that top as of the atom's charge. Counted from the Fermi level, as most spectra are, the line would lie higher by up to that top's real distance from the conduction band. The top is r²SCAN's, whose error differs between kinds of state, so a small shift between two crystals with unlike tops may be the functional's.", "A positive shift is a higher binding energy than the reference's. The initial-state part is from the level's depth in the ground state, and the screening part is positive where the hole is screened less well than in the reference. Satellites, vibrations and surfaces are left out.", "The level's depth is from the crystal's own cell, and the screening part from two runs of the supercell with the same settings, with the hole and without. There the hole's atom is a species of its own, and the others may have softer PAW files.", "The reference was calculated at its measured structure.", "The remaining notes are on the crystal's structure and ground state.", "A real form can lie above another if it is made at high pressure or temperature. DFT can also misrank two forms, as r²SCAN puts rutile above anatase, and hcp Co above bcc.", "The gap in r²SCAN is typically 20 to 30% too narrow, by our tests."], "structure": {"origin_choice": 2, "cell": {"a": 10.435}, "sites": [["Ca", "16c", 0, 0, 0], ["Nb", "16d", 0.5, 0.5, 0.5], ["O", "8a", 0.125, 0.125, 0.125], ["O", "48f", 0.4325, 0.125, 0.125]], "relaxed_in": "r²SCAN", "starting_structure": "a calculated one from the Materials Project"}, "values": {"binding_energy_from_the_valence_band_top_eV": 344.53, "binding_energy_shift_eV": -1.67, "initial_state_part_eV": -4.13, "screening_part_eV": 2.46, "counted_from": "the valence band's top", "reference_counted_from": "the Fermi level"}, "ground_state": {"method": "r²SCAN", "program": "our DFT code", "energy_above_hull_meV_per_atom": 40, "magnetic_order": "none"}, "notes_on_the_results": {"notes": ["The remaining notes are on the crystal's structure and ground state.", "The crystal lies 40 meV per atom above another structure of this formula, in space group Pna2_1."]}, "run_times": {"this_property": ["Our DFT code, r²SCAN DFPT permittivity and Born charges with their ground state (22 atoms, 4×4×4 k-mesh, 4×4×4 k-mesh for the density and further k-points of its own for the field's response): 6 s on 16 vCPUs (AMD EPYC).", "pydefect, image-charge correction: 1 s on 4 vCPUs (AMD EPYC).", "Its runs, timed or not, include those on its reference."]}}